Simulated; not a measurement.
{"formula": "Sc2GeO5", "space_group": "C2/c", "property": "Seebeck coefficient against doping and temperature", "of": {"carriers": "holes"}, "method": {"name": "Boltzmann equation at a constant relaxation time, on HSE06's bands with spin–orbit coupling, as our own script fitted them to its levels and r²SCAN's", "program": "The DFT code and BoltzTraP2 26.3.1", "known_error": "In our only tests with gaps over 1 eV in r²SCAN, on three oxides and TiCoSb, whose gaps reach 2.2 eV, it fell short of all 14 measured coefficients, typically by a third. Our checks add no k-points between the lines that a note describes, so a value can occasionally be off by several times what they show, above all where many bands cross near an edge, as in a supercell."}, "notes": ["Each mass is that of one parabolic band with as many holes and the same conductivity or Seebeck coefficient.", "While one sign of carrier conducts, the coefficient depends on how the relaxation time changes with energy, and not on its length. The second set of values has scattering in proportion to the density of states, which in doped crystals missed measurements by more, nearly always falling short, and sometimes had the wrong sign.", "Doping only moves the Fermi level in the static crystal's bands, which is crude at 10²¹ per cm³. Phonon drag and polarons are left out, and whether the crystal can be so doped or so heated isn't calculated.", "The remaining notes are on the crystal's structure and ground state.", "A crystal with this formula and space group has been made, but this one began from another, predicted structure, and needn't have the same arrangement of atoms.", "The gap in r²SCAN is typically 20 to 30% too narrow, by our tests."], "caution": "Some of these results are doubtful; see the notes after them.", "values": {"net_doping_per_cm3": [1e+18, 1e+19, 1e+20, 1e+21], "seebeck_coefficient_microvolt_per_K": {"300 K": [730, 531, 332, 128], "600 K": [762, 564, 365, 160], "900 K": [793, 594, 396, 196]}, "seebeck_coefficient_with_scattering_by_density_of_states_microvolt_per_K": {"300 K": [736, 537, 339, 140], "600 K": [768, 569, 370, 165], "900 K": [786, 588, 389, 186]}, "seebeck_coefficient_by_axis_microvolt_per_K": {"best conducting": {"300 K": [733, 534, 335, 128], "600 K": [752, 554, 354, 146], "900 K": [771, 572, 373, 169]}, "second": {"300 K": [711, 513, 315, 134], "600 K": [843, 645, 448, 265], "900 K": [896, 698, 500, 304]}, "third": {"300 K": [702, 504, 306, 116], "600 K": [806, 607, 410, 226], "900 K": [866, 668, 470, 277]}}, "conductivity_over_relaxation_time_1e18_per_ohm_m_s": {"300 K": [0.0057, 0.057, 0.57, 5.2], "600 K": [0.0042, 0.042, 0.42, 3.8], "900 K": [0.0032, 0.032, 0.32, 2.9]}, "conductivity_over_relaxation_time_by_axis_1e18_per_ohm_m_s": {"best conducting": {"300 K": [0.015, 0.15, 1.5, 14], "600 K": [0.011, 0.11, 1.1, 9.7], "900 K": [0.0077, 0.077, 0.76, 6.7]}, "second": {"300 K": [0.001, 0.01, 0.1, 0.78], "600 K": [0.00096, 0.0096, 0.096, 0.96], "900 K": [0.0011, 0.011, 0.11, 1.2]}, "third": {"300 K": [0.0009, 0.009, 0.087, 0.65], "600 K": [0.00069, 0.0069, 0.069, 0.65], "900 K": [0.0007, 0.007, 0.07, 0.69]}}, "fermi_level_below_the_valence_band_top_eV": {"300 K": [-0.17, -0.11, -0.05, 0.02], "600 K": [-0.38, -0.26, -0.14, -0.01], "900 K": [-0.61, -0.43, -0.25, -0.06]}, "conductivity_mass_in_electron_masses": {"300 K": [4.9, 4.9, 5.0, 5.5], "600 K": [6.7, 6.7, 6.7, 7.5], "900 K": [8.8, 8.9, 8.9, 9.8]}, "seebeck_mass_in_electron_masses": {"300 K": [6.2, 6.2, 6.1, 4.9], "600 K": [4.0, 4.0, 3.9, 3.4], "900 K": [3.4, 3.4, 3.4, 3.1]}, "highest_power_factor_over_relaxation_time_1e10_W_per_m_K2_s": {"300 K": 10, "600 K": 10, "900 K": 11}, "doping_at_that_power_factor_per_cm3": {"300 K": 5e+20, "600 K": 7e+20, "900 K": 1e+21}, "seebeck_coefficient_at_that_power_factor_microvolt_per_K": {"300 K": 187, "600 K": 196, "900 K": 196}, "gap_of_these_bands_eV": 6.11}, "structure": {"cell": {"a": 13.959, "b": 6.533, "c": 10.139, "beta": 120.41}, "sites": [["Sc", "8f", 0.0476, 0.2521, -0.0041], ["Sc", "8f", 0.1384, 0.3808, 0.3477], ["Ge", "8f", 0.1824, 0.1022, 0.8117], ["O", "8f", 0.0108, 0.4025, 0.3894], ["O", "8f", 0.0748, 0.0344, 0.6302], ["O", "8f", 0.131, 0.3058, 0.8701], ["O", "8f", 0.1981, 0.3346, 0.1933], ["O", "8f", 0.2028, 0.0902, 0.4412]], "relaxed_in": "r²SCAN", "starting_structure": "a calculated one from the Alexandria database"}, "ground_state": {"method": "r²SCAN", "program": "dft", "energy_above_hull_meV_per_atom": 44, "magnetic_order": "none"}, "notes_on_the_results": {"notes": ["The bands are r²SCAN's, corrected by a fit to HSE06's own levels at 48 k-points. Near the edges the fit misses a point that is left out of it by about 7 meV, on average.", "The bands have a gap of 6.11 eV, against a gap of 5.04 eV in r²SCAN with spin–orbit coupling.", "Within 0.3 eV of their top, the valence bands have maxima at the zone-boundary point k = (0.5, 0.5, 0) (one valley), at the zone-boundary point k = (0, 0, 0.5) (one valley, 0.12 eV lower), at a point near k = (0.99, 0.21, −0.5) (2 valleys, 0.19 eV lower), at Γ (one valley, 0.27 eV lower) and further off at other points. Here k is in the reciprocal axes of the conventional cell. Valleys with a barrier of under 15 meV between them count as one. Where two bands cross, the interpolation can make the crossing look like a valley.", "The sums count the calculated bands' states within 1.2 eV of the band edges, with BoltzTraP2's limit on the Fermi function's argument (fd._FD_XMAX) set to 60. For the second set, our script finds the mean squared velocity at each energy in bins of 0.005 meV, on up to eight randomly shifted k-meshes.", "BoltzTraP2 interpolated the bands from 613 k-points that symmetry leaves distinct, and misses further points near the edges by about 1 meV. The crystal's lattice planes lie up to 8.7 Å apart, so each k-point near a band edge was put on a line of 12 across the zone, at right angles to those planes. As a check, the sums were repeated with lines of half as many, and with a Fourier series that is smoother from one line to the next, each time with other random shifts. That changes the given tables of Seebeck coefficients and conductivities by 3% or less, with a coefficient's size taken as at least 86 μV/K and at most 500.", "The values without an axis are for grains of all orientations side by side. In so low a symmetry the axes are the conductivity's principal ones, which are found anew at each doping and temperature. It can conduct under 5% as well along the third as it does at best, so the coefficient there is of little use.", "The highest power factor is sought among the dopings of 10¹⁷ to 10²¹ per cm³ that give the coefficient the carriers' own sign, and leave the Fermi level within 0.5 eV of the gap. At 900 K it is still rising at one of those limits.", "The remaining notes are on the crystal's structure and ground state.", "The crystal lies 44 meV per atom above another structure of this formula, one from the Materials Project in space group C2/c too but with its atoms arranged differently."]}, "run_times": {"this_property": ["r²SCAN+SOC single point with band energies, 6 runs (32 atoms, 30 k-points): from 26 s (bands at 6 k-points) to 2.3 min (bands at 44 k-points) on 16 vCPUs (Intel Xeon), summing to 9.0 min.", "Gaussian-process model of a hybrid's correction to the bands, 4 runs: 1 to 3 s each on 4 vCPUs (AMD EPYC), summing to 9 s.", "HSE06+SOC single point with band energies, 7 runs (32 atoms, 12 k-points, bands at 6 k-points, light settings): 3.1 to 5.0 min each on 32 vCPUs (Intel Xeon), summing to 26 min.", "r²SCAN+SOC single point with band energies, 9 runs (32 atoms, 30 k-points): from 70 s to 8.0 min (both of those: bands at 51 k-points) on 16 vCPUs (Intel Xeon), summing to 28 min.", "BoltzTraP2, band interpolation and Boltzmann transport, 3 runs (32 atoms, 31 bands): from 37 s (613 irreducible k-points) to 43 s (424 irreducible k-points) on 4 vCPUs (AMD EPYC), summing to 2.0 min.", "BoltzTraP2, band interpolation and search for valleys (32 atoms, 31 bands, 163 irreducible k-points): 3 s on 4 vCPUs (AMD EPYC).", "Together these used 24 vCPU-hours."]}}